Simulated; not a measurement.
{"formula": "Li4Ta3NbO12", "space_group": "R3", "property": "point defect", "of": {"defect": "Li on Nb's site"}, "method": {"name": "r²SCAN supercell at one k-point, searched from several starting structures in PBEsol, relaxed in VASP, given its energies by single points in our DFT code, corrected for its size, and set against HSE06's band edges", "program": "VASP 6.6.1 for the supercells' structures, with our DFT code for their energies, our DFT code for the band edges and the permittivity, and pydefect 0.10.1 for the correction", "known_error": "This sort of defect wasn't checked systematically, but donors' levels deeper than 0.1 eV were 0.4 eV from measured ones on average, and anion vacancies' 0.6 eV; formation energies were 0.5 eV off for Schottky and Frenkel pairs, nearly all in halides, and a like calculation of neutral oxygen vacancies was 0.8 eV off. All those tests but the oxygen vacancies' had VASP's energies for the supercells, and not our DFT code's. The cells weren't relaxed again in our DFT code, which would usually change the energies only slightly."}, "notes": ["Charges from +4 to −4 were calculated, in a supercell of 80 atoms whose images lie 10.3 Å apart. There, at one mean-value k-point, away from Γ, VASP relaxed 38 defect structures with PBEsol, and then, with r²SCAN, the best at each charge that the defect held. A relaxation stops, often at its first step in the second functional, once it is predicted to gain under 4 meV more in the first or 8 meV in the second, and that gain is counted. One that runs out of steps may have up to 50 meV left. The size correction (after Kumagai and Oba) uses a static permittivity of 32 to 41 by axis.", "The remaining notes are on the crystal's structure and ground state.", "In a wide-gap oxide of Ti, V, Nb, Ta, Mo or W, the gap in r²SCAN is typically 0 to 15% below the measured edge of absorption, by our tests."], "caution": "Some of these results are doubtful; see the notes after them.", "values": {"host_band_gap_eV": 5.18, "stable_charges": [1, 0, -4], "further_charges_may_be_stable": true, "transition_levels": [{"charges": "+1/0", "above_valence_band_eV": 1.81, "below_conduction_band_eV": 3.38}, {"charges": "0/-4", "above_valence_band_eV": 1.95, "below_conduction_band_eV": 3.24}], "formation_energy_with_fermi_level_at_valence_band_top_eV": {"+1": 3.86, "0": 5.66, "-1": 7.84, "-2": 10.33, "-4": null}, "formation_energy_with_fermi_level_in_mid_gap_eV": null, "growth_for_these_energies": {"favours_the_defect": "most", "chemical_potentials_from_elements_at_0_K_eV": {"Li": -2.97, "Nb": -7.71}, "in_equilibrium_with": ["O₂ gas at 1000 K and 1 bar", "solid LiTaO₃ from the Materials Project", "solid Li₃NbO₄ from the Materials Project"]}, "opposite_growth": {"chemical_potentials_from_elements_at_0_K_eV": {"Li": -2.01, "Nb": -1.31}, "in_equilibrium_with": ["solid LiTaO₃ from the Materials Project", "solid LiNb₃O₈ from the Materials Project", "solid LiNbO₂ from the Materials Project"], "adds_to_formation_energy_eV": 5.45}, "unpaired_electrons": {"+1": 1, "0": 0, "-4": 0}}, "structure": {"cell": {"a": 5.136, "c": 27.638}, "sites": [["Li", "3a", 0, 0, 0], ["Li", "3a", 0, 0, 0.2489], ["Li", "3a", 0, 0, 0.4987], ["Li", "3a", 0, 0, 0.7482], ["Ta", "3a", 0, 0, 0.1405], ["Ta", "3a", 0, 0, 0.3905], ["Ta", "3a", 0, 0, 0.8904], ["Nb", "3a", 0, 0, 0.6402], ["O", "9b", 0.0459, 0.7025, 0.3567], ["O", "9b", 0.0469, 0.3439, 0.1067], ["O", "9b", 0.0469, 0.3436, 0.6066], ["O", "9b", 0.0471, 0.703, 0.8567]], "relaxed_in": "r²SCAN", "starting_structure": "an ordered model of a disordered alloy, made by putting other elements into a structure from the Materials Project or the Crystallography Open Database and relaxing it with the learned potential PET-OMat"}, "ground_state": {"method": "r²SCAN", "program": "our DFT code", "energy_above_hull_meV_per_atom": 1, "magnetic_order": "none"}, "notes_on_the_results": {"notes": ["Aligned by the mean electrostatic potential, HSE06's valence-band top lies 0.73 eV below r²SCAN's, and its conduction-band bottom 0.34 eV above r²SCAN's, whose gap is 4.12 eV with the supercell's settings. These values leave out spin–orbit coupling, which narrows the ground state's gap by 0.08 eV. Unless it is said below, a deep level stays put while those edges move, so its depth changes by that edge's shift.", "The formation energies and levels are from single points in our DFT code with r²SCAN, at the same k-point, on the structures that VASP relaxed: the perfect cell's and the defect's at charges of +4, +3, +2, +1, 0, −1, −2, −3 and −4, and also as the trapped hole distorts it. The elements' energies are our DFT code's too, as the chemical potentials are. The structures, the spins, the orbitals that decide which states count and the relaxation that follows a capture are VASP's. So are r²SCAN's own gap and band edges above.", "The level (0/−4) takes more than one electron at once, but a charge between may be stable, so a negative U isn't shown.", "At a charge of −4, it has 6 O at 2.07 to 2.10 Å and 1 Li at 2.44 Å, where Nb had 6 O at 1.90 to 2.09 Å, and one Li atom has moved 1.6 Å towards the defect's site. At a charge of 0, it has 6 O at 1.87 to 2.12 Å, where Nb had 6 O at 1.90 to 2.09 Å, and lies 0.5 Å off the site, and one O atom has moved 1.8 Å off its site. At a charge of +1, with one unpaired electron and 89% of the atoms' spin on three O, it has 5 O at 1.82 to 2.16 Å, where Nb had 6 O at 1.90 to 2.09 Å, and lies 0.7 Å off the site, and one O atom has moved 1.8 Å off its site.", "At a charge of −2 it or the atoms near it can rearrange, but the best such structure that was found misses being stable by 0.78 eV where it comes nearest: it has 6 O at 1.92 to 2.30 Å, where Nb had 6 O at 1.90 to 2.09 Å, and lies 0.3 Å off the site, and one O atom has moved 0.9 Å off its site.", "These energies put the crystal 1 meV per atom above its competing phases of other formulas, which is within the functional's error, so it is taken as level with them, which narrows the chemical potentials' range or fixes them.", "At a charge of 0 the defect can capture an electron from the conduction-band bottom, which frees 3.01 eV. Its luminescence isn't settled, since with the atoms held the charge of −1 didn't stay on the defect, so these numbers are only for information. The atoms then move, by 7.8 amu^½ Å in mass-weighted distance, and give 2.86 eV to phonons, so the emission peaks at 0.15 eV. Of that relaxation, 0.32 eV is the correction for the cell's size, mostly for the ions' polarisation beyond it. The motion and its forces are only those within the cell. By the forces that set off that motion, the phonons' mean energy is 20 meV, and so the Huang–Rhys factor is 144. That makes the band 0.56 eV wide at half its height in the cold, and 0.93 eV at 300 K. The two states' parabolas cross 0.00 eV up, which is the classical barrier to capture without light. Any error in HSE06's gap passes into these energies. This capture is at the level (0/−1), 2.17 eV above the valence-band top and 3.01 eV below the conduction-band bottom. That isn't among the levels above, since the state at a charge of −1 misses being stable by 0.23 eV where it comes nearest. In that state, with one unpaired electron and 93% of the atoms' spin on two O, it has 5 O at 1.89 to 2.06 Å, where Nb had 6 O at 1.90 to 2.09 Å, and lies 0.5 Å off the site, and one O atom has moved 1.0 Å off its site.", "These further numbers aren't settled. A state at a charge of +3 isn't counted, since this method can't put a further, loosely held hole on the same footing as the trapped first one. If it is counted, then by r²SCAN's own states, at +4, +3, +2, +1, 0, −1, −2, −3 and −4, without the trapped one, (+3/+1) lies 0.85 eV above the valence-band top.", "O₂ is taken as no richer than at 1000 K and 1 bar, and all else is at 0 K. With the Fermi level near enough to the conduction-band bottom its energy is below zero, so it would form until it had pushed the Fermi level back.", "This Li has no valence electron left to give once the defect's charge is −4, so at 0 the further holes are on the host's atoms, some of which may have formed a new bond. Only the nearest neighbours are listed, so longer bonds may be left out. In such a compound of Nb and Ta, HSE06's gap may be too wide as well as too narrow, and the levels' depths err with it. The edges' error also passes into the formation energies of charged states, and of those with a shallow or localised carrier.", "At one or more charges, the potentials at the distant atoms, on which the correction for the supercell's size is aligned, disagree among themselves. So that correction is unusually uncertain there, and the values that it's likeliest to spoil aren't given."]}, "run_times": {"this_property": ["Our DFT code, r²SCAN single point, 12 runs: from 9 s (20 atoms, 49 k-points) to 1.7 min (80 atoms, 1 k-point, spin-polarised, charged cell) on 4 vCPUs, summing to 11 min.", "Our DFT code, HSE06 single point with band energies (20 atoms, 32 k-points, bands at 4 k-points): 54 s on 16 vCPUs (AMD EPYC).", "Our DFT code, r²SCAN single point with band energies, 2 runs (20 atoms, 108 k-points): 15 s (bands at 4 k-points) and 31 s (bands at 14 k-points) on 4 vCPUs.", "Our DFT code, r²SCAN DFPT Γ-point phonons, permittivity and Born charges with their ground state (20 atoms, 49 k-points, 49-point k-mesh for the density and further k-points of its own for the field's response): 32 s on 16 vCPUs (AMD EPYC).", "pydefect, finite-size charge corrections, 48 runs: 2 to 5 s each on 4 vCPUs, summing to 1.8 min.", "Its runs, timed or not, include those on the perfect crystal, and any on an element, but not those behind its hull of competing phases."]}}